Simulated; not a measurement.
{"formula": "Sr3Mn4O12", "space_group": "P-3m1", "property": "magnetocrystalline anisotropy and orbital moments", "method": {"name": "r²SCAN with spin–orbit coupling, by second variation with a local stand-in for r²SCAN's exchange–correlation kernel in the spins' response", "program": "dft", "known_error": "On 20 ferromagnetic metals in our tests, given their measured structures and orders, it had the measured easy direction for 15 and the anisotropy constant within a factor of two for 10, but another order can reverse its sign."}, "notes": ["These values belong to the calculated collinear order, which may well not be the real one, and another order would have others.", "The finest k-mesh has 1,568 points, with 133 empty bands and a smearing of 0.1 eV.", "In the calculated order, spins are opposed in all of the Mn1–Mn2 pairs at 2.50 Å. An element's sites are numbered as they come in the structure. The real crystal's pattern can be another.", "The remaining notes are on the crystal's structure and ground state.", "r²SCAN+U can choose the wrong magnetic order, or give one to a crystal that really has none."], "caution": "The crystal's structure or ground state is in some doubt; see the notes after the results.", "structure": {"cell": {"a": 5.426, "c": 9.155}, "sites": [["Sr", "1a", 0, 0, 0], ["Sr", "2d", "1/3", "2/3", 0.2607], ["Mn", "2d", "1/3", "2/3", 0.6149], ["Mn", "2d", "1/3", "2/3", 0.8883], ["O", "3e", 0.5, 0, 0], ["O", "3f", 0.5, 0, 0.5], ["O", "6i", 0.1838, 0.8162, 0.7528]], "relaxed_in": "r²SCAN+U (U = 1.7 eV on Mn)", "starting_structure": "a calculated one from the Materials Project"}, "values": {"anisotropy_constant_MJ_per_m3": null}, "ground_state": {"method": "r²SCAN+U", "program": "dft", "energy_above_hull_meV_per_atom": 149, "magnetic_order": "ferrimagnetic", "kind_of_order_is_decided_in_this_method": false}, "notes_on_the_results": {"notes": ["None of the figures below is given as a value, since it is an oxide or a halide that comes out as a metal, which is often false and then spoils the anisotropy.", "Spin–orbit coupling is added to the collinear state by second variation. In r²SCAN the spin moments within atomic spheres are Mn1 2.33 and −2.24; Mn2 2.32 and −2.28; O1 0.04; O2 0.32; O3 0.05 μB. This calculation leaves out the U, so its moments and gap differ from the ground state's. The net spin moment gives μ₀M = 0.08 T. The magnetic atoms are taken to be those of Mn1 and Mn2.", "The spins come out lying in the plane at right angles to c. Along c they cost 0.073 meV per magnetic atom more, so K = −0.201 MJ/m³, to within about 0.030 from the k-points and their smearing.", "Orbital moments within atomic spheres, in second variation, with the spins along c and then along a, and positive where parallel to the atom's spin: Mn1 −0.019 and −0.019; Mn2 −0.019 and −0.022; O2 0.006 and 0.002 μB.", "The remaining notes are on the crystal's structure and ground state.", "The magnetic order is undecided, since the lowest states are too close to rank with confidence.", "In its magnetic order, a distortion shifts atoms by up to 0.07 Å, which is averaged out in the structure that is given.", "The crystal comes out as a metal with its U, which suits insulators: a U favours moments, and an order of charges or orbitals that would open a gap can be missed."]}, "run_times": {"this_property": ["r²SCAN single point with force-theorem magnetic anisotropy, 2 runs (19 atoms, 196 k-points, spin-polarised): 1.8 min and 6.8 min (1,568-point k-mesh for the non-self-consistent bands) on 16 vCPUs (Intel Xeon).", "pymatgen, Ewald sums of magnetic dipoles: 1 s on 4 vCPUs (Intel Xeon).", "Together these used 2.3 vCPU-hours."]}}